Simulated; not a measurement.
{"formula": "NaNpO2(OH)2", "space_group": "P2_12_12_1", "property": "Mössbauer parameters", "of": {"nucleus": "237Np"}, "method": {"name": "r²SCAN", "program": "dft", "known_error": "In our tests its isomer shifts missed 6 measured ones by 6 mm/s on average, of a range of 92."}, "notes": ["The parameters are for atoms at rest. They are calculated with harder PAW data than usual. Velocities are for the γ ray of 59.54 keV. They are calculated without the U, on the structure and in the magnetic order that r²SCAN+U gave. The coupling is eQVzz, for the ground level's tabulated quadrupole moment Q of +3886 mb (Stone, IAEA, INDC(NDS)-0833, 2021).", "The isomer shift is against NpAl₂, from the density at the nucleus by a straight line that is fitted to the measured shifts of 6 sites. So few sites, of which only one is in a metal, make the known error itself unsure. The one of Np(VI) was missed by 16 mm/s when it was left out of the fit. We haven't compared this nucleus's calculated couplings with measured ones.", "Spin–orbit coupling is left out, which can move the gradients at and beside Np. In our tests it moved some heavy elements' by next to nothing, and Bi's in Bi₂Se₃ by over half.", "The gradients are those of the magnetic state, whose order, uneven filling of the orbitals or slight distortion can give a site a gradient or an asymmetry that the structure's symmetry forbids.", "The remaining notes are on the crystal's structure and ground state.", "The ground state's moments on neptunium are the spins alone, without the orbital moments that spin–orbit coupling brings. The real moments on neptunium, and their order, may be quite different, or they may vanish.", "With spin–orbit coupling a gap in r²SCAN+U is usually too narrow, so it needn't be nearer the real one than the gap without.", "r²SCAN+U can choose the wrong magnetic order, or give one to a crystal that really has none."], "caution": "The crystal's structure or ground state is in some doubt; see the notes after the results.", "values": {"sites": {"Np": {"isomer_shift_mm_per_s": -28, "quadrupole_coupling_mm_per_s": null}}}, "structure": {"cell": {"a": 6.076, "b": 7.594, "c": 7.8}, "sites": [["Na", "4a", 0.0422, 0.0619, 0.1743], ["Np", "4a", 0.0286, 0.2354, 0.6816], ["O", "4a", 0.0488, 0.9321, 0.5872], ["O", "4a", 0.1133, 0.5372, 0.6032], ["O", "4a", 0.1918, 0.7982, 0.2777], ["O", "4a", 0.2599, 0.7706, 0.9037], ["H", "4a", 0.1133, 0.8886, 0.481], ["H", "4a", 0.2565, 0.5583, 0.5517]], "relaxed_in": "r²SCAN+U (U = 1 eV on Np)", "starting_structure": "a measured one from the Crystallography Open Database"}, "ground_state": {"method": "r²SCAN+U", "program": "dft", "energy_above_hull_meV_per_atom": 0, "magnetic_order": "ferromagnetic", "kind_of_order_is_decided_in_this_method": false}, "notes_on_the_results": {"notes": ["At Np the calculation gives a quadrupole coupling eQVzz of +97.05 mm/s, from Vzz = +49.6 towards a neighbouring O and η = 0.50, with Vzz in 10²¹ V/m².", "No quadrupole coupling is given as a value, since the f shell may be partly filled, and this calculation can't be relied on for which of its orbitals are filled.", "No hyperfine field is given, since at Np it usually comes mostly from the 5f electrons' orbital moment, which needs spin–orbit coupling.", "The remaining notes are on the crystal's structure and ground state.", "The magnetic order is undecided, since the lowest states are too close to rank with confidence.", "The gap depends on the order: in r²SCAN+U and on the same k-points, another state, with opposed spins and no net moment, has a gap that is 0.15 eV wider.", "The electrons with a U may settle in several states, and this is the lowest that a search found in this cell."]}, "run_times": {"this_property": ["r²SCAN single point, 2 runs (32 atoms, spin-polarised): 37 s (36 k-points) and 76 s (120 k-points) on 16 vCPUs (AMD EPYC).", "r²SCAN single point with electric field gradients (32 atoms, 120 k-points, spin-polarised, 800 eV cutoff): 2.1 min on 16 vCPUs (AMD EPYC).", "Together these used 64 vCPU-minutes."]}}